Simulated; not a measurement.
{"material": "amorphous Ge₃₉Sb₂₈Se₃₃", "family": "infrared chalcogenide glasses", "design": {"base": "Sb", "second": "Ge", "second_percent": 39, "third": "Se", "third_percent": 33, "fourth": null, "fourth_percent": 0}, "nominal_atomic_percent": {"Ge": 39.0, "Sb": 28.0, "Se": 33.0}, "method": "One cell of this glass, which learned potentials quenched from the melt and DFT then relaxed. One cell's values scatter about the glass's. The melts were cooled under a load, which was chosen to bring six trial glasses near their measured densities. So fast a quench leaves more disorder than a real glass has, and the composition may really crystallise or unmix. VASP then calculated the cells in r²SCAN+rVV10 at one k-point, without spin. A cell counts as relaxed if no force is over 0.15 eV/Å. A learned potential proposes how the ions follow a strain or a field, and directions in which it slides are pinned. That can leave one cell's modulus a fifth too high. The moduli are Voigt's averages, an upper bound. Neighbours are counted within 0.4 Å of the sum of their covalent radii but not across four-membered rings, and their means are over the atoms. The mean bond length averages each kind of bond's median. The formation energy is from the elements' crystals and molecules, whose runs had their own cutoff and k-meshes, with no correction. The electrons' responses are plain r²SCAN's. The spectrum is of independent electrons on a finer mesh, with the empty bands raised by HSE06's shift. Tauc's line is fitted where α is 100,000 to 400,000 per cm. The index is at 1550 nm, from that spectrum alone. The index leaves out the defects' absorption, below the Tauc gap or under 0.25 eV in r²SCAN. A nearly gapless cell's index can be a fifth from the others'.", "check_against_measurements": {"summary": "Against measurements on chalcogenide films and glasses, this method's mean error, and its root-mean-square error in a change, were: density 3% low and 4% (32 cases, and 1 with no value); Young's modulus 14% low and 20% (32 cases); index 7% high and 11% (18 cases); dielectric constant κ 4% high and 24% (8 cases, and 2 with no value); Tauc gap 22% low and 29% (27 cases). Over amorphous materials of all sorts, they were 1% high and 2% for 50 bond lengths, and 1% high and 13% for 53 coordination numbers. Between like materials the Tauc gap did no better than predicting no change. There were too few cases to judge dielectric constant κ. No formation energy or thermal conductivity was compared.", "properties": {"density": {"bar": "met", "least_change_taken_as_resolved": "10%"}, "Young's modulus": {"bar": "missed, with an error in a change of 20%, against a bar of 13% and 44% for predicting no change", "least_change_taken_as_resolved": "22%"}, "refractive index": {"bar": "missed, with an error in a change of 11%, against a bar of 3.5% and 22% for predicting no change", "least_change_taken_as_resolved": "13%"}, "mean bond length": {"bar": "missed, with an error in a change of 2.7% among films, against a bar of 2% and 22% for predicting no change", "least_change_taken_as_resolved": "4%"}, "mean coordination number": {"bar": "missed, with an error in a change of 13% (15% among films), against a bar of 10% and 69% for predicting no change", "least_change_taken_as_resolved": "17%"}}, "failed": {"Tauc gap, between like materials": "an error in a change of 29%, against a bar of 9% and 24% for predicting no change"}}, "atoms_in_the_cell": {"Ge": 39, "Sb": 28, "Se": 33}, "density_g_per_cm3": 5.188, "youngs_modulus_gpa": 28.441, "mean_coordination": 3.02, "mean_bond_length_angstrom": 2.584, "formation_energy_ev_per_atom": -0.026, "bulk_modulus_gpa": 21.877, "shear_modulus_gpa": 11.081, "failures": [], "structure_from_the_learned_potential": {"cubic_cell_side_angstrom": 14.145, "positions_angstrom": {"Ge": [[10.928, 8.004, 1.694], [2.577, 14.025, 5.067], [1.516, 6.381, 7.937], [2.413, 2.025, 10.848], [3.336, 5.156, 6.618], [4.288, 2.636, 12.204], [0.186, 4.142, 13.584], [13.662, 6.797, 6.552], [9.482, 12.694, 12.906], [6.331, 4.528, 0.243], [4.429, 11.052, 6.278], [3.891, 3.901, 0.088], [2.486, 2.051, 3.769], [9.603, 9.502, 8.622], [11.993, 12.109, 7.542], [9.807, 7.445, 7.325], [5.332, 0.168, 1.123], [0.069, 2.045, 0.74], [9.051, 3.891, 6.349], [0.571, 3.587, 11.238], [8.272, 2.768, 0.165], [5.737, 4.064, 10.886], [2.874, 13.936, 7.528], [14.079, 11.142, 6.35], [2.794, 2.03, 8.443], [6.772, 10.818, 0.748], [8.814, 7.576, 3.318], [4.658, 7.145, 12.203], [11.836, 6.28, 8.064], [0.566, 5.191, 3.34], [10.723, 2.985, 0.699], [13.061, 0.462, 12.027], [0.63, 5.863, 10.271], [13.629, 8.954, 13.292], [11.401, 11.188, 11.474], [5.514, 0.635, 12.846], [2.194, 9.95, 6.523], [3.595, 1.875, 1.552], [7.396, 9.628, 11.609]], "Sb": [[1.733, 13.701, 11.48], [4.241, 12.252, 3.918], [0.279, 12.852, 4.287], [12.402, 10.087, 2.475], [7.553, 1.183, 2.154], [5.532, 7.698, 8.252], [11.267, 3.691, 7.813], [9.804, 0.445, 3.897], [8.046, 1.109, 12.241], [13.464, 8.943, 4.926], [4.31, 11.77, 0.32], [7.901, 5.68, 8.006], [4.653, 8.065, 2.423], [8.736, 4.675, 3.873], [11.84, 5.108, 13.613], [9.557, 4.423, 10.037], [8.265, 11.605, 7.688], [4.545, 12.598, 11.657], [7.534, 2.442, 9.689], [1.638, 7.499, 12.168], [5.901, 1.177, 5.681], [0.957, 12.741, 8.846], [10.974, 3.009, 3.353], [8.648, 1.248, 6.49], [6.221, 3.228, 3.578], [13.227, 0.699, 8.075], [1.971, 5.85, 0.411], [6.654, 9.574, 6.335]], "Se": [[4.599, 3.38, 7.6], [3.769, 9.026, 0.252], [1.828, 0.466, 0.533], [1.928, 8.706, 4.48], [5.177, 9.219, 10.861], [5.024, 6.631, 5.853], [11.239, 8.513, 13.467], [6.558, 9.837, 2.934], [7.71, 11.945, 11.292], [11.883, 10.113, 9.109], [0.415, 9.346, 1.316], [2.589, 8.494, 8.45], [13.702, 11.115, 12.252], [11.46, 13.542, 10.584], [13.295, 4.867, 5.288], [4.044, 5.64, 10.178], [6.985, 5.608, 12.291], [7.627, 8.873, 13.797], [6.598, 6.325, 1.773], [0.138, 2.573, 3.116], [0.822, 2.796, 7.447], [4.831, 12.661, 7.998], [2.922, 4.407, 4.327], [12.574, 2.618, 10.913], [12.051, 0.906, 0.376], [10.196, 11.572, 5.947], [8.592, 12.275, 1.071], [8.943, 8.22, 10.534], [12.508, 6.682, 10.302], [12.218, 5.968, 1.906], [12.83, 0.342, 5.467], [6.621, 13.111, 4.462], [10.534, 7.929, 5.118]]}}, "structure_relaxed_by_dft": {"cubic_cell_side_angstrom": 14.148, "positions_angstrom": {"Ge": [[10.944, 8.222, 1.609], [2.548, 0.06, 4.969], [1.351, 5.529, 7.857], [2.417, 2.055, 10.798], [3.558, 5.183, 6.671], [4.341, 2.687, 12.096], [0.177, 4.039, 13.631], [13.961, 6.984, 6.57], [9.483, 12.581, 13.098], [6.38, 4.524, 0.205], [4.334, 11.279, 6.36], [3.941, 3.882, 0.016], [2.534, 2.273, 3.731], [9.533, 9.433, 8.587], [12.06, 11.775, 7.323], [9.904, 7.369, 7.272], [5.392, 0.19, 0.961], [0.016, 2.025, 0.851], [9.069, 3.904, 6.471], [0.512, 3.504, 11.286], [8.219, 2.736, 0.249], [5.824, 4.098, 10.791], [2.625, 14.125, 7.44], [14.071, 10.999, 6.004], [2.772, 2.196, 8.388], [6.592, 10.677, 0.85], [8.827, 7.544, 3.236], [4.73, 7.128, 12.243], [12.058, 6.346, 8.017], [0.448, 5.442, 3.385], [10.688, 3.057, 0.822], [13.019, 0.311, 12.198], [0.674, 5.772, 10.313], [13.731, 8.944, 13.271], [11.414, 11.026, 11.436], [5.57, 0.688, 12.714], [2.233, 9.988, 6.529], [3.649, 1.892, 1.528], [7.34, 9.632, 11.665]], "Sb": [[1.749, 13.728, 11.44], [4.223, 12.314, 3.891], [0.2, 13.009, 4.169], [12.31, 10.46, 2.252], [7.675, 0.91, 2.139], [5.319, 7.977, 8.314], [11.429, 3.756, 7.75], [10.369, 0.458, 4.196], [8.143, 1.135, 12.249], [13.545, 8.868, 4.44], [4.201, 11.888, 0.415], [7.908, 5.722, 8.053], [4.436, 7.847, 2.439], [8.634, 4.637, 3.959], [11.858, 5.075, 13.634], [9.684, 4.436, 9.994], [8.311, 11.728, 7.931], [4.495, 12.607, 11.658], [7.67, 2.412, 9.688], [1.676, 7.388, 12.226], [6.126, 1.001, 5.735], [0.869, 12.739, 8.836], [10.997, 3.186, 3.445], [8.865, 1.209, 6.653], [6.302, 2.949, 3.57], [12.535, 0.062, 8.332], [1.966, 5.742, 0.467], [6.598, 9.898, 6.465]], "Se": [[4.757, 3.261, 7.503], [3.61, 8.883, 0.309], [1.786, 0.434, 0.711], [2.121, 9.039, 4.306], [5.106, 9.32, 10.945], [5.156, 6.749, 5.902], [11.361, 8.394, 13.342], [6.309, 9.689, 3.038], [7.734, 11.94, 11.432], [11.884, 10.028, 9.045], [0.388, 9.558, 1.284], [2.656, 8.555, 8.399], [13.795, 10.956, 11.976], [11.314, 13.447, 10.671], [13.069, 5.133, 5.243], [4.163, 5.658, 10.065], [7.096, 5.579, 12.255], [7.414, 8.745, 13.83], [6.582, 6.26, 1.787], [0.148, 2.778, 3.152], [0.817, 3.153, 7.449], [4.59, 12.896, 8.102], [2.984, 4.579, 4.334], [12.571, 2.41, 10.931], [11.965, 0.93, 0.607], [10.079, 11.593, 5.962], [8.617, 11.922, 1.153], [8.889, 8.228, 10.561], [12.583, 6.675, 10.351], [12.146, 6.071, 1.901], [12.855, 0.576, 5.475], [6.71, 12.98, 4.373], [10.457, 8.071, 5.054]]}}, "run_times": ["melt and quench on a learned NEP in LAMMPS, and an anneal on PET-MAD-S 1.6, 6 runs (100 atoms): 1,299 to 1,383 s each on 4 vCPUs (AMD EPYC).", "r²SCAN+rVV10 relaxation in VASP, 6 runs (100 atoms): 438 to 1,262 s each on 16 vCPUs (AMD EPYC).", "r²SCAN response to a field in VASP, with no result, 2 runs: 84 to 92 s each on 16 vCPUs (AMD EPYC).", "r²SCAN+rVV10 elastic constants in VASP, 6 runs (100 atoms): 588 to 1,357 s each on 16 vCPUs (AMD EPYC).", "HSE06 levels in VASP, 4 runs (100 atoms): 154 to 244 s each on 16 vCPUs (AMD EPYC).", "r²SCAN optical spectrum in VASP, 4 runs (100 atoms): 397 to 564 s each on 16 vCPUs (AMD EPYC).", "r²SCAN response to a field in VASP, 2 runs (100 atoms): 2,522 to 3,357 s each on 16 vCPUs (AMD EPYC).", "r²SCAN+rVV10 force constants in VASP, 2 runs (100 atoms): 683 to 711 s each on 16 vCPUs (AMD EPYC)."]}